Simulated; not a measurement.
{"reaction": "ReO3(NH2) → ReO3 + NH2", "what": "Loss of NH2 from amidotrioxorhenium as a radical, in the gas", "ligands": {"NH2": "amido"}, "about": "Each species is calculated as one uncharged molecule in vacuum, in its lowest form found, whatever its form in a real solid, liquid or vapour. Molecules are chosen to fill series, and some have never been made.", "series": ["Loss of X from ReO3X as a radical, in the gas"], "method": {"program": "The DFT code, in Gaussian basis sets, with all electrons and scalar relativity (X2C).", "structures": "Shapes, conformers and spins were searched with the learned potential OrbMol-v2. The lowest few of each spin were then relaxed in PBE0-D3(BJ), which also gave the harmonic vibrations. That used x2c-TZVPPall on C and H, and the energies' basis on other atoms.", "energies": "Single points on those structures, each with a search for lower electronic states, in x2c-TZVPPall (quadruple zeta from K on) with added diffuse functions, and with no counterpoise correction. Open shells are unrestricted, and so is a singlet where that lowers it. Each species has the spin that is lowest in ωB97M-V, which is the main method. ωB97M(2) is a double hybrid. Its second-order term can fail badly for a partly filled d shell, above all in the first row.", "CCSD(T)": "On restricted Hartree–Fock orbitals, in x2c-TZVPPall, plus MP2's change on going to x2c-QZVPPall with added diffuse functions. Hf to Hg instead have cc-pwCVTZ-PP and cc-pwCVQZ-PP, with core potentials. The valence is correlated, with any shells just under it, and the rest is frozen. It isn't extrapolated to a complete basis.", "thermal_terms": "An ideal gas at 1 bar, of rigid rotors with PBE0-D3(BJ)'s unscaled harmonic vibrations. The entropy of modes under about 100 cm⁻¹ is damped by Grimme's formula. Only one conformer counts, so entropies and free energies of floppy molecules are rough. All the methods share these terms, and the spin–orbit shift.", "charges_and_bond_orders": "Intrinsic charges and spin populations come from the DFT code's own form of intrinsic atomic orbitals, and bond orders are Wiberg–Mayer indices in similar orbitals.", "spin_orbit_coupling": "Its shift is that of self-consistent two-component PBE0, in a triple-zeta basis with spin–orbit core potentials on heavy atoms. A light degenerate radical has its first-order lowering instead, and a free F, Cl or Br atom has its hydride's shift plus that lowering (an atom's from the DFT code's built-in PBE atom)."}, "check_against_measurements": "This reaction counts as unchecked, as the check had too few cases like it. On 30 measured transition metals' bond enthalpies (nearly all to F, Cl or methyl, and none of them to Zr or Hf), ωB97M-V is off by a mean of 18 kJ/mol (4.8%), and passes the marks that were set beforehand.", "check_of_the_search": "Of 139 random reactions that were searched again, with 2.5 times the effort and other random starts, 0 of 263 species and 2 of 32 saddles came out over 4 kJ/mol lower. The largest fall in a barrier was 41 kJ/mol (13%). The reaction enthalpies moved by a mean of 0.1 kJ/mol (0.04%). That leaves out 1 whose repeat hadn't ended.", "products_less_reactants": {"enthalpy_at_298_K_kJ_per_mol": {"ωB97M-V": 378.0, "PBE0-D3(BJ)": 385.0, "r²SCAN-D4": 387.0, "ωB97M(2)": 388.8, "CCSD(T)": 378.3}, "agreement": "The 5 values agree on its sign. They span 11 kJ/mol, or 3% of ωB97M-V's.", "its_parts_kJ_per_mol": {"ωB97M-V electronic energy": 393.0, "spin–orbit shift": -1.7, "PBE0-D3(BJ) zero-point energy": -17.9, "heating to 298 K": 4.5}, "PBE0-D3(BJ)_entropy_at_298_K_J_per_mol_K": 155, "ωB97M-V_Gibbs_energy_at_1_bar_kJ_per_mol": {"298 K": 332, "500 K": 300, "700 K": 270}, "D3(BJ)_dispersion's_part_of_PBE0's_value_kJ_per_mol": 6.1}, "the_broken_bond_in_PBE0-D3(BJ)": {"ligand": "NH2", "distances_Å": {"Re–N": 1.905}, "bond_order": 0.93, "relaxed_force_constant_N_per_m": 448, "ligand's_intrinsic_charge_e": -0.24, "ligand's_Bader_charge_e": -0.37, "electronic_energy_to_part_the_unrelaxed_fragments_kJ_per_mol": 416, "their_relaxation_afterwards_kJ_per_mol": {"the rest": -10, "the ligand": -7}}, "ceilings_on_the_rate": {"method": "A rough ceiling, as no path was searched: the equilibrium constant, times the rate at which the two products would rejoin if every collision of hard spheres 5 Å across did so, and at most kT/h. A barrier to rejoining, a change of spin or the need to line up makes the real rate lower, perhaps by powers of ten. It's the forward rate alone, in the high-pressure limit, so a small molecule at a reactor's pressure can be far slower, and a surface far faster. The rates aren't checked against measurements, and an error of 10 kJ/mol changes one 8-fold at 300 °C. The methods share their entropies, whose error can be tenfold too, and isn't in the spread.", "200 °C": {"log10_of_the_rate_per_s": {"ωB97M-V": -23.6, "PBE0-D3(BJ)": -24.4, "r²SCAN-D4": -24.6, "ωB97M(2)": -24.8, "CCSD(T)": -23.7}, "spread_across_methods_in_powers_of_ten": 1.2, "in_ωB97M-V": {"set_by": "the products' parting", "ΔH_kJ_per_mol": 377, "log10_of_the_prefactor_of_exp(−ΔH/RT)_per_s": 18.0}}, "300 °C": {"log10_of_the_rate_per_s": {"ωB97M-V": -16.4, "PBE0-D3(BJ)": -17.0, "r²SCAN-D4": -17.2, "ωB97M(2)": -17.4, "CCSD(T)": -16.4}, "spread_across_methods_in_powers_of_ten": 1.0, "in_ωB97M-V": {"set_by": "the products' parting", "ΔH_kJ_per_mol": 376, "log10_of_the_prefactor_of_exp(−ΔH/RT)_per_s": 17.9}}, "400 °C": {"log10_of_the_rate_per_s": {"ωB97M-V": -11.3, "PBE0-D3(BJ)": -11.9, "r²SCAN-D4": -12.0, "ωB97M(2)": -12.2, "CCSD(T)": -11.4}, "spread_across_methods_in_powers_of_ten": 0.8, "in_ωB97M-V": {"set_by": "the products' parting", "ΔH_kJ_per_mol": 375, "log10_of_the_prefactor_of_exp(−ΔH/RT)_per_s": 17.7}}}, "species": [{"species": "ReO3(NH2)", "name": "amidotrioxorhenium", "formula": "H2NO3Re", "spin": "singlet", "starts_relaxed": {"by the learned potential": 24, "by DFT, until clearly higher": 3}, "in_PBE0-D3(BJ)": {"bonds_to_the_centre": [{"ligand": "O", "count": 3, "distances_Å": {"Re–O": 1.691}, "bond_order": 1.59, "relaxed_force_constant_N_per_m": 907, "ligand's_intrinsic_charge_e": -0.59}, {"ligand": "NH2", "count": 1, "distances_Å": {"Re–N": 1.905}, "bond_order": 0.93, "relaxed_force_constant_N_per_m": 448, "ligand's_intrinsic_charge_e": -0.24}], "angles_degrees": {"N–Re–O": [107, 111], "O–Re–O": [109, 113]}, "centre's_charge_e": {"intrinsic": 2.05, "Bader": 2.88}, "dipole_moment_D": 4.23, "highest_filled_level_eV": -9.0, "orbital_gap_eV": 6.15, "zero_point_energy_kJ_per_mol": 92.0, "entropy_at_298_K_J_per_mol_K": 339, "strongest_harmonic_infrared_bands_[cm⁻¹,km/mol]": [[294, 82], [333, 118], [743, 80], [1022, 377], [3591, 130]], "atoms_Å": "Re 0.000 0.000 0.000; O -0.458 -1.166 -1.137; O 0.320 1.503 -0.706; O -1.229 0.171 1.154; N 1.617 -0.601 0.808; H 2.259 0.024 1.268; H 1.791 -1.573 1.015"}}, {"species": "ReO3", "name": "rhenium trioxide", "formula": "O3Re", "spin": "doublet", "⟨S²⟩_in_ωB97M-V": 0.754, "starts_relaxed": {"by the learned potential": 16, "by DFT, until clearly higher": 5}, "in_PBE0-D3(BJ)": {"bonds_to_the_centre": [{"ligand": "O", "count": 3, "distances_Å": {"Re–O": 1.691}, "bond_order": 1.67, "relaxed_force_constant_N_per_m": 907, "ligand's_intrinsic_charge_e": -0.6}], "angles_degrees": {"O–Re–O": [115]}, "centre's_charge_e": {"intrinsic": 1.79, "Bader": 2.48}, "centre's_intrinsic_spin_population": 0.97, "dipole_moment_D": 1.92, "highest_filled_level_eV": -8.9, "orbital_gap_eV": 3.92, "zero_point_energy_kJ_per_mol": 23.7, "entropy_at_298_K_J_per_mol_K": 299, "strongest_harmonic_infrared_bands_[cm⁻¹,km/mol]": [[189, 18], [332, 2], [1021, 354], [1072, 7]], "atoms_Å": "Re 0.000 0.000 0.000; O 0.429 0.712 -1.473; O 1.288 -0.631 0.896; O -1.385 -0.969 -0.046"}}, {"species": "NH2", "name": "aminyl radical", "formula": "H2N", "smiles": "[NH2]", "spin": "doublet", "⟨S²⟩_in_ωB97M-V": 0.753}], "run_times": ["search over shapes, conformers and spins, with the learned potential OrbMol-v2, 3 runs (3 to 7 atoms): 13 to 33 s each on 4 vCPUs (AMD EPYC).", "PBE0-D3(BJ) relaxations and vibrations, in the DFT code, 3 runs (3 to 7 atoms): 11 to 367 s each on 4 vCPUs (AMD EPYC).", "single points in four functionals, with PBE0's charges and bond orders, in the DFT code, 3 runs (3 to 7 atoms): 13 to 71 s each on 4 vCPUs (AMD EPYC).", "PBE0 single points without and with spin–orbit coupling, in the DFT code, 3 runs (3 to 7 atoms): 6 to 11 s each on 4 vCPUs (AMD EPYC).", "CCSD(T) in a triple-zeta basis, and MP2 in a quadruple-zeta one, in the DFT code (7 atoms): 40 s on 16 vCPUs (AMD EPYC).", "CCSD(T) in a triple-zeta basis, and MP2 in a quadruple-zeta one, in the DFT code (4 atoms): 109 s on 8 vCPUs (AMD EPYC).", "CCSD(T) in a triple-zeta basis, and MP2 in a quadruple-zeta one, in the DFT code (3 atoms): 6 s on 4 vCPUs (AMD EPYC).", "PBE0-D3(BJ) single points of the two unrelaxed fragments, in the DFT code (4 atoms): 10 s on 4 vCPUs (AMD EPYC)."]}